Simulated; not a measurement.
{"formula": "Pt12Si5", "space_group": "I4/m", "property": "phonon spectrum", "method": {"name": "harmonic phonons by finite displacements in r²SCAN", "program": "Our DFT code for the forces and phonopy 4.13 for the interpolation, with our own scripts for the force constants and sums", "known_error": "In our tests of r²SCAN, 11 of 136 crystals with a measured structure had an imaginary mode, and in 7 crystals whose lowest mode was at 20i to 73i cm⁻¹, VASP's lay within 9 cm⁻¹ of it."}, "notes": ["The force constants are from frozen waves at 4 distinct wavevectors, on a superlattice that is at least 11 Å across.", "The electrons are smeared by 0.15 eV, which weakens any anomaly that comes from the Fermi surface.", "The zone's boundary is listed only where a wave doubles the cell.", "In a metal an imaginary mode can depend on the functional: in our test on a compound without moments, one of about 70i cm⁻¹ in r²SCAN was a real 75 in PBEsol.", "The k-points can move a metal's low modes far: in our tests a denser mesh raised one by half in one metal, and made a large imaginary one real in another.", "The dispersion's lines are in the reciprocal axes of the conventional cell, and run from Γ up to the wave that doubles the primitive cell. A point with * is interpolated, which is least sure for the lowest branches, and can make a real mode imaginary.", "A negative frequency is an imaginary one.", "Wavevectors q are in the reciprocal axes of the conventional cell. After ≡ comes the shortest equivalent one.", "The values leave out spin–orbit coupling.", "The remaining notes are on the crystal's structure and ground state.", "A real form can lie above another if it is made at high pressure or temperature. DFT can also misrank two forms, as r²SCAN puts rutile above anatase, and hcp Co above bcc."], "caution": "Some of these results are doubtful; see the notes after them.", "structure": {"cell": {"a": 9.53, "c": 5.527}, "sites": [["Pt", "8h", 0.0552, 0.3674, 0], ["Pt", "16i", 0.1217, 0.8255, 0.2499], ["Si", "2a", 0, 0, 0], ["Si", "8h", 0.1967, 0.5768, 0]], "relaxed_in": "r²SCAN", "starting_structure": "a calculated one from the Materials Project"}, "values": {"has_imaginary_modes": true, "most_imaginary_frequency_cm-1": -64, "most_imaginary_at": "q = (1/2, 1/2, 0)", "highest_frequency_cm-1": 421, "optical_frequencies_at_gamma_cm-1": [-52, -52, -48, -10, 28, 54, 54, 55, 55, 55, 57, 57, 71, 91, 91, 94, 96, 97, 97, 118, 119, 125, 136, 136, 139, 139, 142, 157, 168, 176, 176, 177, 185, 211, 215, 228, 228, 228, 228, 228, 246, 333, 359, 359, 396, 396, 406, 418], "frequencies_at_zone_boundary_cm-1": {"q = (1/2, 1/2, 0)": [-64, -60, -44, -28, -15, 36, 38, 46, 52, 54, 58, 62, 65, 73, 75, 76, 80, 89, 94, 96, 102, 107, 116, 119, 121, 128, 134, 135, 139, 148, 155, 161, 171, 176, 179, 189, 210, 212, 216, 227, 229, 235, 235, 241, 335, 358, 364, 392, 401, 412, 421], "q = (0, 0, 1) ≡ (1, 0, 0)": [-56, -56, -56, -31, 30, 40, 50, 50, 51, 51, 60, 65, 67, 72, 72, 81, 85, 85, 93, 93, 112, 112, 119, 127, 127, 133, 133, 136, 139, 139, 153, 156, 169, 169, 178, 189, 213, 214, 215, 215, 229, 229, 242, 245, 335, 362, 362, 407, 407, 410, 414], "q = (1/2, 0, 1/2)": [-50, -49, -30, -27, 22, 37, 42, 53, 58, 63, 65, 65, 81, 81, 93, 96, 99, 104, 108, 115, 119, 122, 123, 124, 128, 128, 129, 133, 138, 141, 142, 145, 150, 152, 159, 160, 214, 214, 224, 226, 247, 249, 255, 268, 334, 359, 360, 392, 394, 409, 410]}, "dispersion_cm-1": {"(ζ, 0, 0)": {"ζ = 0": [-52, -52, -48, -10, 0, 0, 0, 28, 54, 54, 55, 55, 55, 57, 57, 71, 91, 91, 94, 96, 97, 97, 118, 119, 125, 136, 136, 139, 139, 142, 157, 168, 176, 176, 177, 185, 211, 215, 228, 228, 228, 228, 228, 246, 333, 359, 359, 396, 396, 406, 418], "ζ = 1/2*": [-63, -55, -49, -25, 19, 35, 38, 49, 50, 52, 57, 62, 63, 66, 71, 74, 81, 85, 94, 101, 104, 109, 114, 116, 126, 130, 132, 135, 140, 149, 151, 163, 171, 173, 180, 188, 210, 213, 220, 223, 228, 232, 237, 243, 334, 360, 362, 396, 401, 411, 419], "ζ = 7/12*": [-63, -56, -48, -30, 22, 36, 42, 49, 51, 52, 58, 63, 64, 68, 73, 73, 82, 88, 96, 102, 104, 107, 114, 117, 128, 128, 133, 135, 140, 149, 151, 162, 170, 172, 179, 189, 210, 213, 218, 222, 228, 232, 239, 243, 334, 361, 362, 398, 402, 411, 419], "ζ = 1": [-56, -56, -56, -31, 30, 40, 50, 50, 51, 51, 60, 65, 67, 72, 72, 81, 85, 85, 93, 93, 112, 112, 119, 127, 127, 133, 133, 136, 139, 139, 153, 156, 169, 169, 178, 189, 213, 214, 215, 215, 229, 229, 242, 245, 335, 362, 362, 407, 407, 410, 414]}, "(ζ, ζ, 0)": {"ζ = 0": [-52, -52, -48, -10, 0, 0, 0, 28, 54, 54, 55, 55, 55, 57, 57, 71, 91, 91, 94, 96, 97, 97, 118, 119, 125, 136, 136, 139, 139, 142, 157, 168, 176, 176, 177, 185, 211, 215, 228, 228, 228, 228, 228, 246, 333, 359, 359, 396, 396, 406, 418], "ζ = 1/4*": [-60, -56, -47, -18, -13, 31, 40, 46, 48, 51, 52, 58, 61, 63, 68, 71, 84, 85, 92, 93, 107, 108, 115, 119, 125, 131, 132, 136, 140, 148, 154, 166, 173, 175, 179, 187, 210, 214, 221, 227, 228, 231, 233, 244, 334, 359, 361, 393, 398, 410, 420], "ζ = 1/2": [-64, -60, -44, -28, -15, 36, 38, 46, 52, 54, 58, 62, 65, 73, 75, 76, 80, 89, 94, 96, 102, 107, 116, 119, 121, 128, 134, 135, 139, 148, 155, 161, 171, 176, 179, 189, 210, 212, 216, 227, 229, 235, 235, 241, 335, 358, 364, 392, 401, 412, 421]}, "(0, 0, ζ)": {"ζ = 0": [-52, -52, -48, -10, 0, 0, 0, 28, 54, 54, 55, 55, 55, 57, 57, 71, 91, 91, 94, 96, 97, 97, 118, 119, 125, 136, 136, 139, 139, 142, 157, 168, 176, 176, 177, 185, 211, 215, 228, 228, 228, 228, 228, 246, 333, 359, 359, 396, 396, 406, 418], "ζ = 1/2*": [-49, -49, -33, -22, 40, 41, 41, 41, 56, 56, 64, 68, 84, 84, 88, 95, 95, 105, 109, 115, 122, 122, 123, 126, 127, 127, 130, 136, 138, 138, 138, 148, 148, 149, 158, 161, 214, 214, 225, 226, 246, 256, 256, 263, 334, 360, 360, 392, 392, 409, 411], "ζ = 1": [-56, -56, -56, -31, 30, 40, 50, 50, 51, 51, 60, 65, 67, 72, 72, 81, 85, 85, 93, 93, 112, 112, 119, 127, 127, 133, 133, 136, 139, 139, 153, 156, 169, 169, 178, 189, 213, 214, 215, 215, 229, 229, 242, 245, 335, 362, 362, 407, 407, 410, 414]}}, "density_of_states": {"bin_width_cm-1": 25, "percent_of_modes": [1, 5, 12, 10, 11, 13, 9, 2, 7, 7, 2, 0, 0, 2, 4, 3, 4], "percent_imaginary": 8.1}, "mean_frequency_cm-1": null, "zero_point_energy_meV_per_atom": null, "vibrational_entropy_J_per_K_mol_atoms": null, "isochoric_heat_capacity_J_per_K_mol_atoms": null}, "ground_state": {"method": "r²SCAN", "program": "our DFT code", "energy_above_hull_meV_per_atom": 122, "magnetic_order": "none"}, "notes_on_the_results": {"notes": ["The imaginary modes weren't calculated again with more k-points, although too few can make one where the bands are steep.", "There are imaginary modes at 4 of the 4 wavevectors that were calculated. The lowest calculated mode is 64i cm⁻¹ at q = (1/2, 1/2, 0). It has 95% of its kinetic energy on Pt, and moves the atoms mostly along c. Pt moves furthest. So the crystal, as calculated, would distort at 0 K, unless zero-point motion prevents it. Heat can make such a structure stable, which harmonic phonons can't show.", "The sums over the modes don't count as values, since they need every mode to be real. With every imaginary mode, which is 8.1% of all, taken as a real one of the same size, the sums over the zone give a mean frequency of 157 cm⁻¹, a zero-point energy of 29.2 meV per atom, and at 298 K an entropy of 39.1 and a heat capacity of 23.4 J/(K·mol of atoms). The lowest gap in the spectrum runs from 189 to 210 cm⁻¹.", "The remaining notes are on the crystal's structure and ground state.", "Another structure of this formula, one from the Materials Project in space group P4/n, lies 30 meV per atom below the crystal."]}, "run_times": {"this_property": ["Our DFT code, r²SCAN single point (17 atoms, 192 k-points): 29 s on 4 vCPUs (AMD EPYC).", "Our DFT code, r²SCAN single point, 68 runs: from 18 s (17 atoms, 192 k-points) to 2.4 min (34 atoms, 96 k-points) on 16 vCPUs (AMD EPYC), summing to 75 min.", "phonopy, phonon spectrum and thermal properties from given force constants (17 atoms): 4 s on 4 vCPUs (Intel Xeon).", "phonopy, phonon density of states from given force constants (17 atoms): 3 s on 4 vCPUs (Intel Xeon).", "phonopy, phonon dispersion from given force constants (17 atoms): 2 s on 4 vCPUs (Intel Xeon).", "Together these used 20 vCPU-hours."]}}